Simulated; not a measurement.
{"formula": "La2CoZnIn", "space_group": "P4/mmm", "property": "optical response and colour of a metal", "method": {"name": "r²SCAN", "program": "dft", "known_error": "In our tests on 21 metals, its reflectance near 633 nm missed the measured one by 4 percentage points in the median, but by 19 to 28 in copper, TiN and AuAl₂, and in an earlier test by 38 in VN."}, "notes": ["The spectrum is that of independent particles, without local fields or spin–orbit coupling. The free electrons' damping isn't calculated, but taken as 0.1 eV. The transitions between bands are smeared by 0.1 eV, and their lifetimes, which would smooth peaks and dips, are left out.", "A reflectance is a flat surface's at normal incidence, and the colour is that of its mirror reflection in daylight. They and ε are means over polarisations. The film is free-standing and has that mean ε, and the sunlight is AM1.5G. The sphere is far smaller than the wavelength, and a value for a range is a mean over photon energy.", "r²SCAN misplaces the f levels of La, so the transitions from or to them are unreliable.", "The lowest plasmon is taken as the first energy at which ε₁ rises through zero with an ε₂ under 2, or under 5 if that zero is sharp. The strongest peak of energy loss can lie far higher. Over 8 eV ε₁ often grazes zero, so the plasmon can be many eV wide, and another zero could have counted. Its energy hasn't been tested against measurement.", "The remaining notes are on the crystal's structure and ground state.", "r²SCAN puts the magnetic metals Cr, Fe and Co too low in energy beside many of their compounds, so one that has been made can seem unstable, most of all where that element is among its competing phases."], "structure": {"cell": {"a": 5.185, "c": 4.761}, "sites": [["La", "2e", 0, 0.5, 0.5], ["Co", "1b", 0, 0, 0.5], ["Zn", "1a", 0, 0, 0], ["In", "1c", 0.5, 0.5, 0]], "relaxed_in": "r²SCAN", "starting_structure": "a calculated one from the Alexandria database"}, "values": {"unscreened_plasma_energy_of_free_electrons_eV": 3.89, "least_unscreened_plasma_energy_over_polarisations_eV": 3.62, "polarisation_of_plasmon_and_onset": "none, as they are those of the mean ε", "lowest_plasmon_eV": 11.76, "interband_onset_eV": null, "reflectance_percent": {"450 nm": 53, "550 nm": 52, "633 nm": 57, "650 nm": 57}, "permittivity_at_633_nm": {"ε1": -5.0, "ε2": 16}, "interband_ε2": {"0.5 eV": 62, "0.75 eV": 55, "1 eV": 42, "1.25 eV": 38, "1.5 eV": 23, "2 eV": 15, "3 eV": 10, "5 eV": 6.5}, "plasmonic_quality_−ε1/ε2_at_633_nm": 0.32, "colour_CIELAB": {"L*": 78, "a*": 3, "b*": 0, "C*": 3}, "sunlight_absorbed_by_an_opaque_piece_percent": 38, "daylight_through_a_10_nm_film_percent": 29, "width_of_hyperbolic_range_eV": 0.0, "absorption_of_a_small_sphere_in_water_um2_per_um3": {"400 to 700 nm": 20, "700 to 1350 nm": 5.1}, "mean_interband_ε2_from_800_to_2500_nm": 43}, "ground_state": {"method": "r²SCAN", "program": "dft", "energy_above_hull_meV_per_atom": 147, "magnetic_order": "none"}, "notes_on_the_results": {"notes": ["The free electrons' plasma energy is 3.89 eV (4.0 across c and 3.6 along c). With the transitions between bands, the lowest plasmon lies at 11.76 eV, where the mean ε₁ rises through zero and ε₂, with the free electrons' part, is 0.37.", "The mean ε₂ of the transitions between bands is already over 1 at 0.3 eV, the lowest energy that is looked at, so no onset is given. A clear window, in which it stays under 1 just above the plasmon, is looked for only where the plasmon lies under 5 eV.", "At 633 nm, depending on the polarisation, it reflects 59% across c and 52% along c, a contrast of 7 points.", "The absorption of a small sphere of it in water has no strong, clear peak between 0.5 and 5 eV, but rises to 75 μm² per μm³ by 5 eV. The sphere's plasmon needs ε₁ near −3.5 and a small ε₂.", "From 4.62 eV to 5.12 eV, ε₁ is negative for one polarisation and positive for another, and that is the widest of several such stretches. But to count as hyperbolic it has to be larger in size than ε₂ in both, and no such range is 0.05 eV wide. Within that stretch it comes nearest at 4.80 eV, where ε is −3.1 + 6.9i across c and 0.86 + 5.6i along c."]}, "run_times": {"this_property": ["r²SCAN single point with independent-particle optics (5 atoms, 432 k-points, 98 bands, k·p interpolation between the k-points): 49 s on 4 vCPUs (AMD EPYC)."]}}